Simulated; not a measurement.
{"molecule": "SiMe3(nPr)", "what": "The cross section and rate for the ionisation of trimethyl(propyl)silane by electrons, with its polarisability, in the gas", "formula": "C6H16Si", "ligands": {"Me": "methyl", "nPr": "propyl"}, "about": "Each species is calculated as one molecule in vacuum, in its lowest form found. Molecules are chosen to fill series, and some have never been made.", "series": ["The ions of Si(nPr)X3, in the gas", "The ions of SiMe3X, in the gas", "The ions of SiMeₙ(nPr), in the gas"], "method": {"structure": "The lowest form found of the neutral, a singlet, from starts that the learned potential OrbMol-v2 proposed. It was relaxed in ωB97X-D3(BJ), in PySCF.", "cross_section": "The binary-encounter-Bethe (BEB) model of Kim and Rudd (Phys. Rev. A 50, 3954), a formula with no fitted constant, on the binding and kinetic energies of Hartree–Fock orbitals from PySCF 2.15.1. Those are in def2-TZVP. The level with the largest share (98%) of the orbital that ωB97X-D3(BJ)'s ion lacks is moved to ωB97M-V's vertical ionisation energy, as is any that lies above that, and the others keep Hartree–Fock's energies, which are often too deep. The rates depend strongly on those levels, so they're rougher than the peak. It's the total over all the ions that a collision gives, but leaves out excitation followed by autoionisation. Orbitals of like energies are listed together. Atoms beyond Ne have that basis uncontracted, and SBKJC core potentials, after Huo and Kim (Chem. Phys. Lett. 319, 576). Ionisation from those cores is left out.", "on_G₀W₀'s_levels": "The same sum, on ωB97X-D3(BJ)'s orbitals in that basis, with their binding energies from PySCF's G₀W₀ (density-fitted, by analytic continuation), and with no level moved. Each estimates a band of the photoelectron spectrum, without spin–orbit coupling, though beyond about 20 eV a real band often breaks up into satellites. Levels that DFT puts deeper than 40 eV only keep DFT's energies, and are marked so. A level's make-up is Löwdin's, in the free atoms' orbitals.", "dipole_and_polarisability": "ωB97M-V without its VV10 term, in PySCF, with all electrons in x2c-TZVPPall and diffuse functions. The polarisability is the electronic part alone, from the dipole in small static fields."}, "checks_against_measurements": ["On 13 measured peak cross sections of main-group molecules (etchants, CO2 and halides of Si, Ga, Ge and Sn), BEB on Hartree–Fock's levels is off by a mean of 1.54 Å² (20.6%), and it misses the limits that were set beforehand (20% in values, 50% in their differences, and 85% of those with the right sign). Its mean signed error is -9.8%, and its largest is 3.71 Å². Its differences between related molecules are 38% off, and 10 of the 11 that are clearly not zero have the right sign. On those 13, BEB on G₀W₀'s levels is off by 22.7%, and misses the limits too. On 7 more (alcohols, oxides of nitrogen and C2H2), which are too few to judge, the two are off by 12.5% and 20.6%, or 16.1% and 19.5% with a rough value for SiMe4.", "The rates, and the cross sections away from the peak, aren't checked.", "On 240 measured photoelectron bands up to 20 eV, of 50 small closed-shell molecules with no metal (matched in order), G₀W₀ is off by a mean of 0.24 eV (1.6%) and at most 1.0 eV, which passes the limit of 3% that was set beforehand. On 58 measured first bands of closed shells, many with heavy atoms, G₀W₀ is off by a mean of 0.15 eV (1.3%) and at most 0.5 eV, which passes the limit of 3% that was set beforehand. Radicals' aren't checked.", "On 16 measured polarisabilities (of hydrides, halides, three metallocenes and OsO4), ωB97M-V is off by a mean of 0.31 Å³ (3.6%), which passes the limit of 6% that was set beforehand, as do its trends. It had no case like this one, so this counts as unchecked."], "vertical_ionisation_energy_eV": {"ωB97M-V": 9.84, "PBE0-D3(BJ)": 9.56, "r²SCAN-D4": 9.37, "B2GP-PLYP-D3(BJ)": 9.79, "CCSD(T)": 9.96}, "Hartree–Fock_orbitals_[binding_eV,kinetic_eV,electrons]": [[10.9, 31.6, 2, "moved to the ionisation energy"], [11.5, 29.0, 4], [12.7, 28.1, 2], [12.9, 30.6, 2], [14.1, 30.7, 2], [14.2, 26.8, 4], [14.6, 25.9, 4], [15.2, 24.5, 6], [15.6, 23.8, 2], [17.0, 22.0, 4], [21.6, 32.4, 2], [24.9, 33.6, 6], [26.2, 28.4, 2], [28.5, 33.8, 2], [304.8, 435.9, 12]], "BEB_cross_section_Å²": {"10 eV": 0.0213, "12 eV": 0.401, "15 eV": 1.94, "20 eV": 6.67, "30 eV": 13.5, "50 eV": 19.0, "70 eV": 20.1, "100 eV": 19.4, "200 eV": 15.2, "500 eV": 8.78, "1000 eV": 5.29}, "its_peak": {"eV": 72, "Å²": 20.1}, "BEB_rate_coefficient_for_Maxwellian_electrons_m³_per_s": {"kT = 2 eV": {"value": 3.2e-16, "with_the_methods'_highest_and_lowest_ionisation_energies": [3.1e-16, 3.7e-16]}, "kT = 3 eV": {"value": 3.1e-15, "with_the_methods'_highest_and_lowest_ionisation_energies": [3e-15, 3.3e-15]}, "kT = 5 eV": {"value": 2.3e-14, "with_the_methods'_highest_and_lowest_ionisation_energies": [2.3e-14, 2.4e-14]}, "kT = 10 eV": {"value": 1.3e-13, "with_the_methods'_highest_and_lowest_ionisation_energies": [1.3e-13, 1.3e-13]}}, "on_G₀W₀'s_levels": {"G₀W₀_levels_[binding_eV,kinetic_eV,electrons,make-up]": [[10.2, 32.3, 2, "71% C 2p"], [10.8, 29.7, 4, "70% C 2p"], [12.0, 28.7, 2, "50% H 1s, 48% C 2p"], [12.2, 31.2, 2, "63% C 2p, 33% H 1s"], [13.2, 31.2, 2, "74% C 2p, 22% H 1s"], [13.4, 27.5, 4, "58% C 2p, 40% H 1s"], [13.8, 26.5, 4, "62% C 2p, 35% H 1s"], [14.3, 24.9, 6, "61% C 2p, 33% H 1s"], [14.7, 23.9, 2, "62% C 2p, 26% H 1s"], [15.8, 22.3, 4, "64% C 2p, 21% H 1s"], [19.4, 33.1, 2, "35% H 1s, 32% C 2s"], [21.9, 34.4, 6, "51% C 2s, 35% H 1s"], [23.0, 28.6, 2, "48% C 2s, 31% H 1s"], [24.7, 34.3, 2, "62% C 2s, 25% H 1s"], [278.9, 435.5, 12, "99% C 1s", "DFT's"]], "BEB_cross_section_Å²": {"12 eV": 0.519, "15 eV": 2.74, "20 eV": 8.12, "30 eV": 15.7, "50 eV": 21.4, "70 eV": 22.3, "100 eV": 21.4, "200 eV": 16.6, "500 eV": 9.52, "1000 eV": 5.72}, "its_peak": {"eV": 70, "Å²": 22.3}, "BEB_rate_coefficient_for_Maxwellian_electrons_m³_per_s": {"kT = 2 eV": 4.1e-16, "kT = 3 eV": 3.9e-15, "kT = 5 eV": 2.8e-14, "kT = 10 eV": 1.5e-13}, "agreement": "Its first level, at 10.18 eV, is 3% above ωB97M-V's vertical ionisation energy. Its peak is 11% above that on Hartree–Fock's levels, and its rate at kT = 3 eV is 26% above theirs."}, "in_ωB97M-V": {"dipole_moment_D": 0.02, "mean_polarisability_Å³": 15.3}, "atoms_in_ωB97X-D3(BJ)_Å": "Si 0.000 0.000 0.000; C 0.305 -0.845 1.647; H 0.360 -1.939 1.523; H 1.253 -0.513 2.100; H -0.505 -0.627 2.361; C 1.426 -0.370 -1.161; H 2.387 -0.034 -0.739; H 1.289 0.133 -2.131; H 1.506 -1.453 -1.351; C -1.595 -0.644 -0.746; H -2.453 -0.442 -0.084; H -1.800 -0.166 -1.718; H -1.546 -1.732 -0.910; C 0.932 4.034 1.053; C 1.088 2.526 0.861; C -0.151 1.856 0.254; H 0.736 4.536 0.091; H 0.085 4.261 1.722; H 1.837 4.486 1.491; H 1.321 2.057 1.834; H 1.965 2.330 0.219; H -1.031 2.047 0.895; H -0.386 2.320 -0.722", "run_times": ["ωB97X-D3(BJ) relaxations of a neutral species, with its vibrations, and its single points in four functionals and with spin–orbit coupling, and its ions at that structure, its Hartree–Fock orbitals and its dipole in small fields, in PySCF (23 atoms): 585 s on 8 vCPUs (Intel Xeon).", "ωB97X-D3(BJ) single points of a neutral and its cation, with the neutral's Hartree–Fock orbitals and G0W0 levels, in PySCF (23 atoms): 182 s on 8 vCPUs (Intel Xeon)."]}